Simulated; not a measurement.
{"formula": "Ra2AmSnO6", "space_group": "Fm-3m", "property": "magnetic ground state among collinear orders", "method": {"name": "r²SCAN", "program": "dft", "known_error": "On compounds of Ce, Yb and the actinides in our tests, it told rightly whether a magnet has a net moment or is an antiferromagnet in 29 of 41, and gave moments to 30 of 43 that have no magnetic order."}, "notes": ["The moments are spins alone, and a site's is that within a sphere whose radius is about 0.4 of its atom's shortest bond.", "The values with spin–orbit coupling rest on a further run, with no atom moved and the spins started along c. All the others leave it out.", "Nearly all the compounds of Am and Ra from which the hull is built are copies of like elements' compounds, so a missing competing phase is likelier than usual.", "A partly filled 5f shell has several states in r²SCAN, and a calculation can end in one that is up to 0.1 eV per atom above the lowest, with another gap and another ranking of the magnetic orders. In our tests against measurement, r²SCAN bound trivalent americium too weakly, by about 0.8 eV for each Am atom, and tetravalent by 0.4. So it can make americium divalent where it really isn't.", "The moments on americium are the spins alone, without the orbital moment, which opposes the spin and is usually as large or larger. The real moments on americium, and their order, may be quite different, or they may vanish.", "r²SCAN puts the filled 5f levels of americium too high and the empty ones too low, so the real gap may be much wider than r²SCAN's, as it was by 1.5 to 2 eV in our tests of three dioxides."], "caution": "Some of these results are doubtful; see the notes after them.", "structure": {"cell": {"a": 8.61}, "sites": [["Ra", "8c", 0.25, 0.25, 0.25], ["Am", "4a", 0, 0, 0], ["Sn", "4b", 0.5, 0.5, 0.5], ["O", "24e", 0.2578, 0, 0]], "relaxed_in": "r²SCAN", "starting_structure": "a guess, made by putting other elements into another crystal's structure, with its cell estimated from like compounds, by learned potentials and a fit to DFT's volumes"}, "values": {"magnetic_order": "ferromagnetic", "kind_of_order_is_decided_in_this_method": true, "net_moment_μB_per_formula_unit": 5.0, "magnetisation_T": 0.37, "site_moments_μB": {"Am": 4.58, "O": -0.03}, "with_spin_orbit": {"sizes_of_spin_moments_μB": {"Am": 4.38}, "net_spin_moment_μB_per_formula_unit": 4.83}, "without_it_on_the_same_k_points": {"sizes_of_spin_moments_μB": {"Am": 4.58}, "net_spin_moment_μB_per_formula_unit": 5.0}, "list_of_orders_from_another_structure_or_filling": [{"order": "parallel spins", "energy_meV_per_magnetic_atom": 0}, {"order": "spins opposed in half of the Am–Am pairs at 6.06 Å and half at 6.10 Å", "energy_meV_per_magnetic_atom": 17.7}, {"order": "spins opposed in all of the Am–Am pairs at 6.06 Å and half at 6.10 Å", "energy_meV_per_magnetic_atom": 20}, {"order": "spins opposed in none of the Am–Am pairs at 6.06 Å and all at 6.10 Å", "energy_meV_per_magnetic_atom": 35}]}, "ground_state": {"method": "r²SCAN", "program": "dft", "energy_above_hull_meV_per_atom": 0}, "notes_on_the_results": {"notes": ["By their coarse meshes of k-points, the list's energies can be several meV off.", "The runs in the list of orders had another structure, spin state or filling of the orbitals than the ground state, so their energies don't measure the coupling of its spins.", "This is the lowest state found from 12 collinear starts. The list's distances and energies, per Am, are from rougher runs with fewer k-points, on one structure close to the final one. With the two compared states relaxed and with the full k-points, the best other state lies 17.7 meV per Am higher.", "Parallel spins gain 174 meV per Am on leaving the crystal's symmetry, under which the electrons share a degenerate level's orbitals equally. That comes from filling some of those orbitals rather than others, together with the distortion, and mostly from the filling if the atoms hardly move.", "Spin–orbit coupling, which the search of orders leaves out, splits an f shell's levels by itself, so the real crystal may gain nothing by distorting.", "A distortion to a lower symmetry strains the crystal by up to 0.8% and shifts atoms by up to 0.04 Å, which is averaged out in the structure that is given. Before that averaging, Am has 6 O (4 at 2.19 and 2 at 2.28 Å)."]}}